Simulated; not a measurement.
{"formula": "KAgHgBr4", "space_group": "P2_1/m", "property": "Bader charges", "method": {"name": "r²SCAN+rVV10, with Bader's analysis of the density", "program": "our DFT code", "known_error": "In our tests on over 100 crystals, our DFT code's and VASP's mean charges of an element differed by 0.01 e in the median, and by about 0.3 e at most, in perchlorates, where our DFT code's match a calculation with all the electrons."}, "notes": ["Sites are numbered by element in the order of the structure's list, and are given only where an element's atoms differ by 0.05 e or more.", "A Bader charge is not an oxidation state: in a salt it's usually smaller, and in an alloy it also counts how the atoms share the space.", "Our own script averages the atoms' charges, and gives any maximum of the density on a bond between two like atoms of a non-metal or metalloid to those atoms.", "The values leave out spin–orbit coupling.", "The remaining notes are on the crystal's structure and ground state.", "r²SCAN+rVV10 puts Cu's and Ag's filled d levels too high, so such a compound's gap is typically 1 to 2 eV too narrow, and can close."], "structure": {"cell": {"a": 6.846, "b": 7.347, "c": 8.623, "beta": 100.98}, "sites": [["K", "2e", 0.2093, 0.25, 0.0476], ["Ag", "2e", 0.3112, 0.25, 0.655], ["Hg", "2e", 0.7939, 0.25, 0.6226], ["Br", "2e", 0.4837, 0.25, 0.4031], ["Br", "2e", 0.6278, 0.25, 0.9025], ["Br", "4f", 0.0535, -0.0108, 0.7249]], "relaxed_in": "r²SCAN+rVV10", "starting_structure": "a calculated one from the Alexandria database"}, "values": {"mean_charges_e": {"K": 0.86, "Ag": 0.48, "Hg": 0.71, "Br": -0.51}, "charges_of_unlike_sites_e": {"Br1": -0.43, "Br2": -0.62, "Br3": -0.5}, "mean_basin_volumes_Å3": {"K": 22.2, "Ag": 22.3, "Hg": 23.2, "Br": 36.3}}, "ground_state": {"method": "r²SCAN+rVV10", "program": "our DFT code", "energy_above_hull_meV_per_atom": 56, "magnetic_order": "none"}, "run_times": {"this_property": ["Our DFT code, r²SCAN+rVV10 single point with Bader charges (14 atoms, 90 k-points): 18 s on 16 vCPUs (Intel Xeon)."]}}